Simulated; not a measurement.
{"formula": "BaMn6O12", "space_group": "C2/m", "property": "magnetic ground state among collinear orders", "method": {"name": "r²SCAN+U (U = 1.7 eV on Mn)", "program": "dft", "known_error": "On oxides and halides with a U in our tests, it told rightly whether a magnet has a net moment or is an antiferromagnet in 158 of 184, missed measured ordered moments by 0.3 μB on average, and gave an order to 10 of 11 that really have none. Its competing phases and elements may have used any of our builds. Put on one zero, their energies agreed within 0.13 meV per atom in nine of ten, but about one magnetic run in fifty ended in another state."}, "notes": ["The moments are spins alone, and a site's is that within a sphere whose radius is about 0.4 of its atom's shortest bond.", "A label such as Mn2 counts that element's sites, in the structure's order.", "In our tests on oxides, the gap in r²SCAN with a U missed measured ones by 0.5 eV on average, and was about as often too wide as too narrow."], "caution": "Some of these results are doubtful; see the notes after them.", "values": {"magnetic_order": "antiferromagnetic", "kind_of_order_is_decided_in_this_method": true, "net_moment_μB_per_formula_unit": 0.0, "site_moments_μB": {"Mn2": [3.28, -3.28], "Mn1": [3.25, -3.25], "Mn4": [2.6, -2.6, 2.48, -2.48], "Mn3": [2.63, -2.63], "O3": [0.04, -0.04], "O8": [0.04, -0.04, 0.0], "O7": [0.05, -0.05]}, "list_of_orders": [{"order": "spins opposed in none of the Mn4–Mn4 pairs at 2.84 Å, all of the Mn2–Mn3 pairs at 2.89 Å, all of the Mn4–Mn4 pairs at 2.90 Å, none of the Mn2–Mn4 pairs at 3.40 Å, all of the Mn3–Mn4 pairs at 3.46 Å and none at 3.49 Å", "energy_meV_per_magnetic_atom": -23}, {"order": "the ground state's order (spins opposed in all of the Mn4–Mn4 pairs at 2.84 Å, all of the Mn2–Mn3 pairs at 2.89 Å, all of the Mn4–Mn4 pairs at 2.90 Å, half of the Mn2–Mn4 pairs at 3.40 Å, half of the Mn3–Mn4 pairs at 3.46 Å and half at 3.49 Å)", "energy_meV_per_magnetic_atom": -10.6}, {"order": "spins opposed in none of the Mn4–Mn4 pairs at 2.84 Å, none of the Mn2–Mn3 pairs at 2.89 Å, none of the Mn4–Mn4 pairs at 2.90 Å, all of the Mn2–Mn4 pairs at 3.40 Å, all of the Mn3–Mn4 pairs at 3.46 Å and all at 3.49 Å", "energy_meV_per_magnetic_atom": -8.1}, {"order": "parallel spins", "energy_meV_per_magnetic_atom": 0}]}, "structure": {"cell": {"a": 13.861, "b": 8.612, "c": 9.688, "beta": 132.92}, "sites": [["Ba", "4g", 0, 0.2198, 0], ["Mn", "4i", 0.157, 0, 0.8126], ["Mn", "4i", 0.3529, 0, 0.5163], ["Mn", "8j", 0.1447, 0.1649, 0.4717], ["Mn", "8j", 0.1676, 0.336, 0.8193], ["O", "4i", 0.1425, 0, 0.5921], ["O", "4i", 0.1399, 0, 0.3346], ["O", "4i", 0.206, 0, 0.0759], ["O", "4i", 0.4468, 0, 0.2715], ["O", "8j", 0.0416, 0.1756, 0.7287], ["O", "8j", 0.1529, 0.326, 0.6124], ["O", "8j", 0.1654, 0.3369, 0.3623], ["O", "8j", 0.2096, 0.3359, 0.0563]], "relaxed_in": "r²SCAN+U (U = 1.7 eV on Mn)", "starting_structure": "a calculated one from the Materials Project"}, "ground_state": {"method": "r²SCAN+U", "program": "dft", "energy_above_hull_meV_per_atom": 0}, "notes_on_the_results": {"notes": ["By their coarse meshes of k-points, the list's energies can be several meV off.", "Spins are opposed in all of the Mn4–Mn4 pairs at 2.82 Å and in none of the Mn3–Mn3 pairs at 2.84 Å.", "This is the lowest state found from 57 collinear starts. The list's distances and energies, per Mn, are from rougher runs with fewer k-points, on one structure from earlier in the search, far from the final one. With the two compared states relaxed and with the full k-points, this state lies 6.8 meV per Mn below parallel spins. The order that is lowest in the list ends 3.5 meV per Mn above this one. The list leaves out further states, from −7.6 up.", "In its magnetic order, a distortion shifts atoms by up to 0.02 Å, which is averaged out in the structure that is given. Before that averaging, Mn1 has 6 O at 1.91 to 2.15 Å; half of Mn3 has 6 O at 1.85 to 1.95 Å and half has 6 O at 1.85 to 1.96 Å.", "The electrons with a U may settle in several states, and this is the lowest that a search found in this cell."]}}